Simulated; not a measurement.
{"formula": "GeS", "space_group": "P4/nmm", "property": "one free layer's structure and bands, and the energy to peel it off the crystal", "method": {"name": "r²SCAN+rVV10, with HSE06 for the gap that is marked so", "program": "dft", "known_error": "In our tests its exfoliation energies lay within the wide scatter of measurements for three crystals and 35% under the one measurement for a fourth, the gaps of 11 monolayers were on average a fifth narrower than tunnelling spectra give on a substrate (which itself narrows them), and the ionisation energies of three dichalcogenides were within 0.15 eV of the usual values on a substrate, so that with the narrow gaps their affinities came out 0.4 to 0.6 eV too large, while wide-gap BN's ionisation energy was 1.5 eV too small. Those tests were all without HSE06."}, "notes": ["The layer's values leave out spin–orbit coupling.", "The layer was relaxed with about 14 Å of vacuum between its images, keeping its symmetry, and wasn't tested for distortions or unstable vibrations. Its cell is converged to about 0.3% by its stress, with any steps made between relaxations in fixed cells.", "The space group and the ground state are the bulk crystal's, as are the sizes of the errors in the later notes, though their warnings about the method hold for the layer too."], "caution": "Some of these results are doubtful; see the notes after them.", "structure": {"free_layer": {"layer_group_in_its_standard_setting": "p4/nmm", "cell": {"a": 3.866, "b": 3.866, "gamma": 90.0}, "columns": ["element", "x", "y", "height_Å"], "atoms": [["Ge", 0.5, 0.5, -1.205], ["Ge", 0.0, 0.0, 1.205], ["S", 0.0, 0.0, -1.132], ["S", 0.5, 0.5, 1.132]], "relaxed_in": "r²SCAN+rVV10"}, "bulk_crystal": {"origin_choice": 2, "cell": {"a": 3.836, "c": 5.617}, "sites": [["Ge", "2c", 0.25, 0.25, 0.2139], ["S", "2c", 0.25, 0.25, 0.7858]], "relaxed_in": "r²SCAN+rVV10", "starting_structure": "a guess, made by putting other elements into another crystal's structure, and relaxing or resizing it with learned potentials"}}, "values": {"exfoliation_energy_meV_per_Å2": 24.7, "exfoliation_energy_meV_per_atom": 91, "exfoliation_energy_from_a_better_stacking_meV_per_Å2": 28.4, "layer_band_gap_eV": 1.55, "layer_gap_is_direct": true, "layer_valence_top_at": "a point 0.8 of the way from Γ to X", "layer_conduction_bottom_at": "a point 0.8 of the way from Γ to X", "layer_band_gap_hse06_eV": 1.9, "layer_ionisation_energy_eV": 4.74, "layer_electron_affinity_eV": 3.19, "layer_magnetic_order": "none", "layer_thickness_between_outermost_nuclei_Å": 2.41, "layer_strain_when_freed_percent": 0.8, "layer_spacing_in_the_crystal_Å": 5.62, "shortest_contact_between_layers_Å": 3.21}, "ground_state": {"method": "r²SCAN+rVV10", "program": "dft", "energy_above_hull_meV_per_atom": 110, "magnetic_order": "none"}, "notes_on_the_results": {"notes": ["By an estimate from runs of rigid layers, the crystal would gain 3.6 meV/Å² by sliding its layers to another stacking.", "Where the edges lie is less sure than the gap, since other valleys may come close.", "In HSE06, by the DFT code, at the same positions and without spin–orbit coupling, the layer's gap is 1.90 eV, direct or nearly so. The crystal's gap in HSE06 is 1.15 eV.", "The shortest contact between the crystal's layers is Ge–S, which may be partly a chemical bond, unlike those in the van der Waals crystals of our tests.", "The remaining notes are on the crystal's structure and ground state.", "Another structure of this formula, a measured one (COD 2107064) in space group Pnma, lies 90 meV per atom below the crystal.", "At its size, the gap in r²SCAN+rVV10 is typically 20 to 40% too narrow, by our tests, and can be under half the real one."]}, "run_times": {"this_property": ["r²SCAN+rVV10 single point, 7 runs (4 atoms): from 5 s to 9 s (both of those: 448 k-points) on 4 vCPUs (AMD EPYC), summing to 44 s.", "r²SCAN+rVV10 relaxation in a fixed cell, 3 runs (4 atoms, 64 k-points, cell with vacuum): from 7 s to 8 s (both of those: 3 steps) on 4 vCPUs (AMD EPYC), summing to 23 s.", "r²SCAN+rVV10 single point with band energies, 6 runs (4 atoms, 36 k-points, cell with vacuum): from 4 s (bands at 17 k-points) to 9 s (bands at 41 k-points) on 4 vCPUs (AMD EPYC), summing to 33 s.", "HSE06 single point with band energies, 2 runs (4 atoms): 11 s (245 k-points, bands at 5 k-points) and 12 s (36 k-points, bands at 6 k-points) on 16 vCPUs (AMD EPYC).", "Together these used 13 vCPU-minutes."]}}